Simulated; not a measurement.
{"formula": "Li2CuNiF6", "space_group": "P2_1/c", "property": "electric field gradients and quadrupole couplings", "method": {"name": "r²SCAN+U (U = 3 eV on Cu and 2.4 eV on Ni)", "program": "our DFT code", "known_error": "In our tests on 74 crystals, none a known magnet or with a U, 83 quadrupole couplings lay typically 10% from the measured ones, but small ones can be far off, and in four salts with nearly degenerate d orbitals Fe's Mössbauer splittings were mostly 1.6 to 3 times too large."}, "notes": ["The gradients are for atoms at rest. Vzz is the tensor's principal value of largest size. A coupling is the size of eQVzz/h, for the isotope's tabulated quadrupole moment Q (Stone, IAEA, INDC(NDS)-0833, 2021). A site's number counts its element's sites in the structure's order.", "The gradient at Ni is less sure than the known error says. In our repeats of gradients over 0.3 × 10²¹ V/m² that passed our other checks, our DFT code's and VASP's sizes differed by over a quarter at 17 of 48 sites of Ni and 12 of 44 of Ir, against 4% of all others.", "The gradients are those of the magnetic state, whose order, uneven filling of the orbitals or slight distortion can give a site a gradient or an asymmetry that the structure's symmetry forbids. Where it makes a site's atoms differ, the largest is given. An NQR line leaves out the hyperfine field of that order, which would split it.", "The remaining notes are on the crystal's structure and ground state.", "In our tests on five chlorides and bromides, the gap in r²SCAN with a U was up to 1.5 eV too narrow. We have tested no fluoride, whose gap may be several eV too narrow.", "r²SCAN+U can choose the wrong magnetic order, or give one to a crystal that really has none.", "Where Cu is beyond divalent, the gap and the moments can be false: r²SCAN with a U gave both to LaCuO₃, whose films are paramagnetic metals (Wang et al., arXiv:2504.07369, 2025)."], "caution": "The crystal's structure or ground state is in some doubt; see the notes after the results.", "structure": {"cell": {"a": 4.993, "b": 5.13, "c": 9.191, "beta": 121.53}, "sites": [["Li", "4e", 0.2482, 0.0341, 0.7396], ["Cu", "2a", 0, 0, 0], ["Ni", "2d", 0.5, 0, 0.5], ["F", "4e", 0.0956, 0.1792, 0.436], ["F", "4e", 0.2377, 0.6728, 0.4127], ["F", "4e", 0.4102, 0.1062, 0.2694]], "relaxed_in": "r²SCAN+U (U = 3 eV on Cu and 2.4 eV on Ni)", "starting_structure": "a calculated one from the Alexandria database"}, "values": {"sites": {"Li": {"Vzz_1e21_V_per_m2": -0.112, "asymmetry": 0.66, "isotope": "7Li", "quadrupole_coupling_size_MHz": 0.108, "highest_NQR_line_MHz": 0.058}, "Cu": {"Vzz_1e21_V_per_m2": -22.9, "asymmetry": 0.33, "Vzz_axis": "at 89° to its shortest bond (to F)", "isotope": "63Cu", "quadrupole_coupling_size_MHz": 122, "highest_NQR_line_MHz": 62.1}, "Ni": {"Vzz_1e21_V_per_m2": -1.87, "asymmetry": 0.05, "isotope": "61Ni", "quadrupole_coupling_size_MHz": 7.31, "highest_NQR_line_MHz": 3.66}, "F1": {"Vzz_1e21_V_per_m2": 9.98, "asymmetry": 0.58}, "F2": {"Vzz_1e21_V_per_m2": 8.72, "asymmetry": 0.6}, "F3": {"Vzz_1e21_V_per_m2": 5.91, "asymmetry": 0.23}}}, "ground_state": {"method": "r²SCAN+U", "program": "our DFT code", "energy_above_hull_meV_per_atom": 23, "magnetic_order": "antiferromagnetic", "kind_of_order_is_decided_in_this_method": false}, "notes_on_the_results": {"notes": ["By Löwdin's projections, Cu's d orbitals hold 9.16 electrons, and dxy + dx²−y² − (dxz + dyz)/2 − dz² is −0.76, with z along the axis of Vzz. These counts move charge from anions to cations, so they compare only between sites with like neighbours, and to about 0.03 electron. A positive imbalance makes Vzz more positive, but uneven p orbitals, which aren't counted, often outweigh it.", "The remaining notes are on the crystal's structure and ground state.", "The magnetic order is undecided, since the lowest states are too close to rank with confidence.", "The gap depends on the order: in r²SCAN+U and on the same k-points, another state, with a net moment of 1.0 μB per formula unit, has a gap that is 0.16 eV narrower.", "The electrons with a U may settle in several states, and this is the lowest that a search found in this cell."]}, "run_times": {"this_property": ["Our DFT code, r²SCAN+U single point with electric field gradients (20 atoms, 192 k-points, spin-polarised): 64 s on 16 vCPUs (Intel Xeon).", "Our DFT code, r²SCAN+U single point (20 atoms, 192 k-points, spin-polarised): 84 s on 16 vCPUs (Intel Xeon).", "Together these used 39 vCPU-minutes."]}}